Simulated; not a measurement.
{"formula": "Pd6AgAu2", "space_group": "C2/m", "property": "plasma frequency and Fermi velocity", "method": {"name": "r²SCAN", "program": "The DFT code and BoltzTraP2 26.3.1", "known_error": "In our tests on 28 metals, its plasma frequencies missed the measured ones by 13% in the median and were mostly too high, most of all in the magnets Fe and FeSn, at 1.7 and 2.6 times the measured."}, "notes": ["BoltzTraP2 interpolated the bands from 8588 irreducible k-points. The sums over the Fermi surface are at 300 K, without spin–orbit coupling. The plasma frequency is Drude's, unscreened. All electrons are taken to have one mean free path λ, which isn't calculated. Correlations that make electrons heavier are left out."], "caution": "Some of these results are doubtful; see the notes after them.", "structure": {"cell": {"a": 8.948, "b": 3.924, "c": 8.487, "beta": 108.37}, "sites": [["Pd", "4i", 0.0016, 0, 0.664], ["Pd", "4i", 0.333, 0, 0.1126], ["Pd", "4i", 0.3346, 0, 0.4459], ["Ag", "2a", 0, 0, 0], ["Au", "4i", 0.3323, 0, 0.775]], "relaxed_in": "r²SCAN", "starting_structure": "a calculated one from the Alexandria database"}, "values": {"plasma_frequency_eV": 4.46, "rms_fermi_velocity_1e5_m_per_s": 3.54, "resistivity_times_mean_free_path_1e-16_ohm_m2": 11.0, "lowest_plasma_frequency_eV": 4.0, "highest_plasma_frequency_eV": 4.87, "resistivity_times_mean_free_path_along_best_axis_1e-16_ohm_m2": 8.26, "resistivity_times_mean_free_path_along_worst_axis_1e-16_ohm_m2": 13.9}, "ground_state": {"method": "r²SCAN", "program": "dft", "energy_above_hull_meV_per_atom": 7, "magnetic_order": "none"}, "notes_on_the_results": {"notes": ["The plasma frequency is 4.87 eV along b, 4.48 at 7° from c and 4.00 at 7° from the normal to the bc plane, with a root mean square of 4.46. On their own k-mesh, these sums have 0.96 states per eV and atom at the Fermi level.", "The resistivity times λ is 8.26 × 10⁻¹⁶ Ω m² along b, 12.6 at 8° from c and 13.9 at 8° from the normal to the bc plane, with a harmonic mean of 11.0.", "These figures aren't quite converged: between the two densest k-meshes that were used, the lowest, the middle and the highest plasma frequency differ by 0.16, 0.16 and 0.18 eV, and their root mean square by 4%."]}, "run_times": {"this_property": ["r²SCAN single point with band energies, 20 runs (9 atoms, 320 k-points): from 12 s (bands at 164 k-points) to 27 s (bands at 965 k-points) on 16 vCPUs (AMD EPYC), summing to 6.8 min.", "BoltzTraP2, band interpolation and Boltzmann transport, 4 runs (9 atoms, 10 bands): from 11 s (164 irreducible k-points) to 58 s (2,896 irreducible k-points) on 4 vCPUs (AMD EPYC), summing to 98 s.", "BoltzTraP2, band interpolation and Boltzmann transport (9 atoms, 10 bands, 8,588 irreducible k-points): 4.2 min on 32 vCPUs (AMD EPYC).", "Together these used 4.2 vCPU-hours."]}}